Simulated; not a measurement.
{"formula": "Ni3PtSi4", "space_group": "P2_1/m", "property": "optical response and colour of a metal", "method": {"name": "r²SCAN", "program": "dft", "known_error": "In our tests on 21 metals, its reflectance near 633 nm missed the measured one by 4 percentage points in the median, but by 19 to 28 in copper, TiN and AuAl₂, and in an earlier test by 38 in VN."}, "notes": ["The spectrum is that of independent particles, without local fields or spin–orbit coupling. The free electrons' damping isn't calculated, but taken as 0.1 eV. The transitions between bands are smeared by 0.1 eV, and their lifetimes, which would smooth peaks and dips, are left out.", "A reflectance is a flat surface's at normal incidence, and the colour is that of its mirror reflection in daylight. They and ε are means over polarisations. The film is free-standing and has that mean ε, and the sunlight is AM1.5G. The sphere is far smaller than the wavelength, and a value for a range is a mean over photon energy.", "The lowest plasmon is taken as the first energy at which ε₁ rises through zero with an ε₂ under 2, or under 5 if that zero is sharp. The strongest peak of energy loss can lie far higher. Over 8 eV ε₁ often grazes zero, so the plasmon can be many eV wide, and another zero could have counted. Its energy hasn't been tested against measurement."], "values": {"unscreened_plasma_energy_of_free_electrons_eV": 4.6, "least_unscreened_plasma_energy_over_polarisations_eV": 3.69, "polarisation_of_plasmon_and_onset": "in the direction in which the crystal conducts best", "lowest_plasmon_eV": 21.45, "interband_onset_eV": null, "reflectance_percent": {"450 nm": 46, "550 nm": 49, "633 nm": 48, "650 nm": 48}, "permittivity_at_633_nm": {"ε1": 6.4, "ε2": 18}, "interband_ε2": {"0.5 eV": 42, "0.75 eV": 21, "1 eV": 15, "1.25 eV": 14, "1.5 eV": 16, "2 eV": 18, "3 eV": 14, "5 eV": 13}, "colour_CIELAB": {"L*": 75, "a*": -1, "b*": 2, "C*": 3}, "sunlight_absorbed_by_an_opaque_piece_percent": 48, "daylight_through_a_10_nm_film_percent": 24, "width_of_hyperbolic_range_eV": 0.0, "absorption_of_a_small_sphere_in_water_um2_per_um3": {"400 to 700 nm": 13, "700 to 1350 nm": 7.3}, "mean_interband_ε2_from_800_to_2500_nm": 19}, "structure": {"cell": {"a": 5.217, "b": 3.423, "c": 11.401, "beta": 90.28}, "sites": [["Ni", "2e", 0.0028, 0.25, 0.3506], ["Ni", "2e", 0.5063, 0.25, 0.9011], ["Ni", "2e", 0.5065, 0.25, 0.4096], ["Pt", "2e", 0.0048, 0.25, 0.8423], ["Si", "2e", 0.1781, 0.25, 0.5401], ["Si", "2e", 0.2009, 0.25, 0.0415], ["Si", "2e", 0.6632, 0.25, 0.219], ["Si", "2e", 0.676, 0.25, 0.6957]], "relaxed_in": "r²SCAN", "starting_structure": "an ordered model of a disordered alloy, made by putting other elements into a structure from the Materials Project or the Crystallography Open Database and relaxing it with the learned potential PET-OMat"}, "ground_state": {"method": "r²SCAN", "program": "dft", "energy_above_hull_meV_per_atom": 6, "magnetic_order": "none"}, "notes_on_the_results": {"notes": ["The free electrons' plasma energy is 4.60 eV (5.1 along a, 4.9 along b and 3.7 along c). The plasmon is given for light polarised in the direction in which the crystal conducts best. That polarisation's ε₁ first rises through zero at 1.25 eV, but with an ε₂ of 9.7 that is too damped to count as a plasmon. The lowest zero that is sharp, or has little loss, is the plasmon at 21.45 eV.", "Up to 8 eV, the mean ε₂ of the transitions between bands has local peaks of 18 at 2.1 eV and 14 at 4.5 eV. For light polarised in the direction in which the crystal conducts best, the ε₂ of the transitions between bands is already over 1 at 0.3 eV, the lowest energy that is looked at, so no onset is given. A clear window, in which it stays under 1 just above the plasmon, is looked for only where the plasmon lies under 5 eV.", "At 633 nm, depending on the polarisation, the reflectance runs from 43 to 53%, a contrast of 9 points by the unrounded values.", "Between 0.5 and 5 eV, a small sphere of it in water absorbs with its most prominent peak at 1.20 eV, where its cross-section for each volume is 9.1 μm² per μm³ and ε is −2.5 + 9.6i for the polarisation that absorbs most. By 5 eV that cross-section has risen further, to 40. The sphere's plasmon needs ε₁ near −3.5 and a small ε₂.", "From 4.76 eV to 5.25 eV, ε₁ is negative for one polarisation and positive for another, and that is the widest of several such stretches. But to count as hyperbolic it has to be larger in size than ε₂ in both, and no such range is 0.05 eV wide. Within that stretch it comes nearest at 5.12 eV, where ε is −1.3 + 14i nearly perpendicular to the ab plane and 0.47 + 11i along b."]}, "run_times": {"this_property": ["r²SCAN single point with independent-particle optics (16 atoms, 280 k-points, 105 empty bands): 68 min on 16 vCPUs (AMD EPYC)."]}}